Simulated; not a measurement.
{"formula": "InP", "space_group": "F-43m", "property": "point defect", "of": {"defect": "interstitial Na"}, "method": {"name": "HSE06 supercell at one k-point, with the atoms relaxed from where r²SCAN+rVV10 left them after a search in PBEsol, and corrected for its size, with r²SCAN+rVV10's changes of energy in a larger supercell of 128 atoms", "program": "VASP 6.6.1, with our DFT code for the band gap and the permittivities, and pydefect 0.10.1 for the correction", "known_error": "This sort of defect wasn't checked systematically, but donors' levels deeper than 0.1 eV were 0.3 eV from measured ones on average, and anion vacancies' 0.5 eV; those tests had no larger supercell and no relaxation in the hybrid. This method failed a later check on impurities of many sorts, though it would have passed without the cases in Ge. It missed 11 of 52 measured levels, and we allowed at most a fifth. With each missed one put at a band edge, it was off by 17% of the gap on average, and a guess of mid-gap by 24%. That leaves out 54 more, which it hadn't settled or hadn't been run for. Of the 33 in hosts other than Ge it missed 2, and was off by 9%, against that guess's 24%."}, "notes": ["Charges from +1 to −1 were calculated, in a supercell of 54 atoms whose images lie 12.5 Å apart. There, at one mean-value k-point, away from Γ, VASP relaxed eight defect structures with PBEsol, and then, with r²SCAN+rVV10, the best at each charge that the defect held. A relaxation stops, often at its first step in the second functional, once it is predicted to gain under 4 meV more in the first or 8 meV in the second, and that gain is counted. One that runs out of steps may have up to 50 meV left. The size correction (after Kumagai and Oba) uses a static permittivity of 12.5.", "Only its likeliest places were calculated, so a lower one may have been missed. Only the nearest neighbours are listed, so longer bonds may be left out.", "A shallow level's depth isn't the hybrid's own, since the model takes its mass and permittivity from the study in r²SCAN."], "caution": "Some of these results are doubtful; see the notes after them.", "structure": {"cell": {"a": 5.886}, "sites": [["In", "4a", 0, 0, 0], ["P", "4c", 0.25, 0.25, 0.25]], "relaxed_in": "r²SCAN+rVV10", "starting_structure": "a measured one from the Crystallography Open Database"}, "values": {"host_band_gap_eV": 1.42, "stable_charges": [1, 0], "transition_levels": [{"charges": "+1/0", "above_valence_band_eV": 1.42, "below_conduction_band_eV": 0.0, "kind": "shallow donor"}]}, "ground_state": {"method": "r²SCAN+rVV10", "program": "our DFT code", "energy_above_hull_meV_per_atom": 0, "magnetic_order": "none"}, "notes_on_the_results": {"notes": ["VASP then relaxed the perfect cell and two of the defect's structures in HSE06, on the same lattice but without dispersion forces. The perfect cell's atoms hardly moved. The valence-band top is the perfect cell's highest level, moved by r²SCAN's step from its k-point to the true top, and the gap of 1.4 eV is HSE06's by our DFT code.", "With r²SCAN+rVV10, VASP also relaxed the states that are stable or nearly so in a larger supercell, of 128 atoms whose images lie 16.6 Å apart, and corrected them likewise. That changed their energies by −0.02 eV at +1. HSE06 wasn't run in that cell, and its energies at those charges are given the same changes.", "As the Fermi level rises through the gap, the defect's charge goes from +1 to 0. (+1/0) is shallow: no deeper state of its electron was found, and a hydrogen-like model with a calculated band mass of 0.097 free-electron masses binds it by under 0.01 eV. No negative state was found to be stable in the gap.", "Counting from the valence-band top, the study from r²SCAN+rVV10's energies, in the same gap, has (+1/0) shallow, under 0.01 eV from the conduction-band bottom by a hydrogen-like model.", "At a charge of +1, it has 4 P at 2.60 Å and 6 In at 3.03 Å.", "In HSE06 some of the charge is in a band at a charge of 0, so that state is left out.", "The defect's own relaxation in HSE06 gained 0.00 eV at +1.", "These further numbers aren't settled. A state at a charge of 0 isn't counted, since some of the charge is in a band. If it is counted, then by HSE06's own states, at +1 and 0, (+1/0) lies 0.98 eV inside the conduction band. The energy of so spread an electron depends on the cell. At its one k-point, the perfect crystal's lowest empty level lies 1.22 eV above the conduction-band bottom, and the electron gains up to 0.10 eV by exchange with itself.", "The functionals r²SCAN+rVV10, HSE06 and DD-RSH-CAM agree that this defect can turn positive (a donor level), and that it is stable at a charge of +1 and 0. A level counts here however deep it is, and needn't dope the crystal. The one level that can be compared is (+1/0): r²SCAN+rVV10, HSE06 and DD-RSH-CAM make it shallow by the same hydrogen-like model, and differ by 1% of the gap. These results aren't independent: each hybrid starts from r²SCAN+rVV10's structures and spins and tries no other charge, and r²SCAN+rVV10 takes HSE06's band edges.", "Across a series of dopants between the atoms in this crystal, r²SCAN+rVV10, HSE06 and DD-RSH-CAM agree on the trend of the levels that all three give as values. Among 13 dopants, 31 pairs of those levels have the same charges and lie at least 5% of the gap apart in some functional, and all three put 31 of these pairs in the same order. That leaves out any level that one of them doesn't settle, on which they may agree less. On whether a dopant can turn positive, negative, both or neither anywhere in the gap, they agree for 12 of the 13 whose stable charges all three give.", "The remaining notes are on the crystal's structure and ground state.", "At its size, the gap in r²SCAN+rVV10 is typically 20 to 40% too narrow, by our tests, and can be under half the real one."]}, "run_times": {"this_property": ["Our DFT code, r²SCAN single point, 2 runs (2 atoms): 2 s (6×6×6 k-mesh) and 3 s (9×9×9 k-mesh) on 4 vCPUs (Intel Xeon).", "Our DFT code, r²SCAN single point with band energies, 3 runs (2 atoms): from 4 s (7×7×7 k-mesh, bands at 4 k-points) to 7 s (6×6×6 k-mesh, bands at 45 k-points) on 4 vCPUs, summing to 17 s.", "Our DFT code, HSE06 single point with band energies (2 atoms, 7×7×7 k-mesh, bands at 2 k-points): 11 s on 16 vCPUs (AMD EPYC).", "Our DFT code, r²SCAN DFPT Γ-point phonons, permittivity and Born charges with their ground state (2 atoms, 432 k-points, 2,000-point k-mesh for the density and further k-points of its own for the field's response): 14 s on 4 vCPUs (AMD EPYC).", "pydefect, finite-size charge corrections, 11 runs: 2 to 3 s each on 4 vCPUs, summing to 24 s.", "Its runs, timed or not, include those on the perfect crystal, and the semilocal search for the defect's structures."]}}